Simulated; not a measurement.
{"formula": "V3Co4Zn", "space_group": "P4/mmm", "property": "optical response and colour of a metal", "method": {"name": "r²SCAN", "program": "dft", "known_error": "In our tests on 21 metals, its reflectance near 633 nm missed the measured one by 4 percentage points in the median, but by 19 to 28 in copper, TiN and AuAl₂, and in an earlier test by 38 in VN."}, "notes": ["The spectrum is that of independent particles, without local fields or spin–orbit coupling. The free electrons' damping isn't calculated, but taken as 0.1 eV. The transitions between bands are smeared by 0.1 eV, and their lifetimes, which would smooth peaks and dips, are left out.", "A reflectance is a flat surface's at normal incidence, and the colour is that of its mirror reflection in daylight. They and ε are means over polarisations. The film is free-standing and has that mean ε, and the sunlight is AM1.5G. The sphere is far smaller than the wavelength, and a value for a range is a mean over photon energy.", "These are the figures of the magnetic order that is given, and can change much with that order. The plasma energy and colour can be far off if the moments are false.", "The lowest plasmon is taken as the first energy at which ε₁ rises through zero with an ε₂ under 2, or under 5 if that zero is sharp. The strongest peak of energy loss can lie far higher. Over 8 eV ε₁ often grazes zero, so the plasmon can be many eV wide, and another zero could have counted. Its energy hasn't been tested against measurement.", "The remaining notes are on the crystal's structure and ground state.", "r²SCAN puts the magnetic metals Cr, Fe and Co too low in energy beside many of their compounds, so one that has been made can seem unstable, most of all where that element is among its competing phases.", "r²SCAN can give a metal moments that are too large, or that the real one lacks, and can choose the wrong order."], "structure": {"cell": {"a": 4.068, "c": 5.72}, "sites": [["V", "1a", 0, 0, 0], ["V", "1b", 0, 0, 0.5], ["V", "1c", 0.5, 0.5, 0], ["Co", "4i", 0, 0.5, 0.2436], ["Zn", "1d", 0.5, 0.5, 0.5]], "relaxed_in": "r²SCAN", "starting_structure": "a calculated one from the Alexandria database"}, "values": {"unscreened_plasma_energy_of_free_electrons_eV": 2.18, "polarisation_of_plasmon_and_onset": "none, as they are those of the mean ε", "lowest_plasmon_eV": 15.67, "interband_onset_eV": null, "reflectance_percent": {"450 nm": 60, "550 nm": 57, "633 nm": 61, "650 nm": 60}, "permittivity_at_633_nm": {"ε1": 9.6, "ε2": 38}, "interband_ε2": {"0.5 eV": 58, "0.75 eV": 34, "1 eV": 26, "1.25 eV": 25, "1.5 eV": 29, "2 eV": 37, "3 eV": 28, "5 eV": 7.7}, "colour_CIELAB": {"L*": 81, "a*": 2, "b*": -1, "C*": 3}, "sunlight_absorbed_by_an_opaque_piece_percent": 42, "daylight_through_a_10_nm_film_percent": 13, "width_of_hyperbolic_range_eV": 0.0, "absorption_of_a_small_sphere_in_water_um2_per_um3": {"400 to 700 nm": 7.8, "700 to 1350 nm": 2.8}, "mean_interband_ε2_from_800_to_2500_nm": 31}, "ground_state": {"method": "r²SCAN", "program": "dft", "energy_above_hull_meV_per_atom": 44, "magnetic_order": "ferromagnetic"}, "notes_on_the_results": {"notes": ["The mean ε₁ first rises through zero at 0.56 eV, but with an ε₂ of 51 that is too damped to count as a plasmon. The lowest zero that is sharp, or has little loss, is the plasmon at 15.67 eV.", "Up to 8 eV, the mean ε₂ of the transitions between bands has local peaks of 39 at 1.8 eV and 5.1 at 7.3 eV. It is already over 1 at 0.3 eV, the lowest energy that is looked at, so no onset is given. A clear window, in which it stays under 1 just above the plasmon, is looked for only where the plasmon lies under 5 eV.", "At 633 nm, depending on the polarisation, it reflects 62% across c and 58% along c, a contrast of 4 points.", "The absorption of a small sphere of it in water has no strong, clear peak between 0.5 and 5 eV, but rises to 58 μm² per μm³ by 5 eV. The sphere's plasmon needs ε₁ near −3.5 and a small ε₂.", "From 2.57 eV to 2.79 eV, ε₁ is negative for one polarisation and positive for another, and that is the widest of several such stretches. But to count as hyperbolic it has to be larger in size than ε₂ in both, and no such range is 0.05 eV wide. Within that stretch it comes nearest at 2.67 eV, where ε is 2.5 + 32i across c and −2.2 + 30i along c."]}, "run_times": {"this_property": ["r²SCAN single point with independent-particle optics (8 atoms, 864 k-points, 130 bands, k·p interpolation between the k-points, spin-polarised): 5.7 min on 4 vCPUs (Intel Xeon)."]}}